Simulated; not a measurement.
{"step": "Ru(chd)(CO)3* → Ru(cyclo[CH2CHCHCHCHCH])(CO)3* + H*", "abbreviations": {"chd": "1,3-cyclohexadiene, C6H8"}, "face": "Ru(10-15)", "about": "Part of a network of reactions for the thermal atomic layer deposition of Ru on itself. The slab was cut from the crystal at rev-vdW-DF2's lattice (a = 2.711, c = 4.276 Å), and is 7.2 Å thick, with its lowest 50% of atoms held. It has narrow (0001) terraces, between steps of both close-packed sorts. In rev-vdW-DF2's tests of this slab with Cl, CO and an adatom, a finer k-mesh than the energies' moved an energy of adsorption by up to 0.01 eV (0.6%), a wider cell (where the site was the same) by 0.01 eV (0.6%), and more held layers by 0.13 eV (7.0%), where the percentages are of those energies' mean size.", "method": "Plane-wave PAW DFT in our DFT code. rev-vdW-DF2 made the structures and vibrations, from starts that learned potentials proposed, and r²SCAN+rVV10, optB88-vdW and RPBE are single points on those structures. optB88-vdW is close kin to rev-vdW-DF2, so their agreement shows little, and RPBE has no dispersion, so it binds large fragments too weakly. A star marks what is adsorbed. Each fragment is alone in its cell on a clean face, where a film that grows is crowded and rough. Energies are electronic, with no zero-point energy unless they say so. The slab is Ru100, with its lowest 50 atoms held, in a cell of 1.69 nm² by 25 Å, with a dipole correction. Its k-mesh is 2×2 shifted for structures and 2×2 shifted for energies, which are extrapolated from a Gaussian smearing of 0.2 eV. Each energy had a search for lower electronic states. rev-vdW-DF2's also tested for a magnet, and the other methods have spin only where it found one. Wavenumbers are with the slab held still, so by the reduced mass the stretch of a bond to one of its atoms is too low, by up to about half where that atom is much the lighter. Reactants and products are each at their lowest found, and apart, from runs that aren't among those timed here. For a metal complex that any cycle doses, a whole silane, H2, O2, O3 and N2O, that is only among the forms in which it lands from the gas. Free molecules and solids were relaxed in rev-vdW-DF2 too, in cells and meshes of their own, and each method has one cutoff for them and the slab. Atoms count as bonded within 1.22 times the sum of their covalent radii plus 0.1 Å, and hollows of different stacking aren't told apart.", "search": "The learned potential PET-MAD began 54 scans and 120 guesses with the bonds half made, and refined the lowest. Another learned potential climbed from 32 copies of the lowest tops. A second search began from a low pose of Ru(chd)(CO)3* that DFT had relaxed. DFT tried 3 of the lowest paths, and a lower one may exist. Moves between sites and conformers are taken to be faster than the step. One calculator jumped between all these structures, which is the likely cause of any warning on its trajectory's energy. This is a second and harder search, whose top is given in place of the first one's.", "known_errors": ["Against 15 barriers of small molecules on Ru, Rh, Ir and NiAl, derived from measurements (three are those of functionals that match molecular beams, one of them RPBE), the mean absolute error was 0.41 eV (46% of the mean size) in rev-vdW-DF2, 0.50 (55%) in r²SCAN+rVV10, 0.35 (39%) in optB88-vdW and 0.16 (18%) in RPBE. On average rev-vdW-DF2 put the 7 from the gas 0.56 eV (77%) too low, the 5 splittings on the surface 0.29 eV (31%) too low and the 3 recombinations 0.28 eV (22%) too high. In rev-vdW-DF2, 29 differences between them of over 0.2 eV (0.87 on average) were 58% off, and 86% had the right sign. So rev-vdW-DF2 missed our pass mark (0.2 eV and 25%, with differences under 50% off and 85% right in sign). RPBE met it. Trends between faces are barely tested. No measured case had a halogen, a precursor or a large ligand, or was on Mo or a silicide.", "In all 26 whole reactions that were checked against tabulated enthalpies (of metal halides, carbonyls and RuO₄), all four methods put the way from the gaseous precursor to the film too far uphill, by a mean 1.6 to 1.9 eV a molecule (47% to 57% of the mean size). Their spread doesn't show this error, and how it's shared among the steps is unknown.", "A random 162 steps were searched again on PET-MAD alone, about three times as hard and from another seed. In rev-vdW-DF2 its top was over 0.1 eV lower (about 14% of a typical barrier) in 24, and that much higher in 11. Only 10 of the lower ones were converged saddles that lead to the products, and those were at most 0.5 eV lower.", "As a test of the program alone, VASP made r²SCAN+rVV10 single points on the same structures for 1099 steps of smaller fragments without spin. Its barriers differed from our DFT code's by a mean 0.004 eV (0.6% of their mean size), and by at most 0.03."], "outcome": "The top is a saddle that was converged on DFT's forces, with a negative curvature along its mode. DFT relaxations from its two sides gave the structures before and after it. Those could stop at 0.05 eV/Å, so either may be a shelf and no true minimum.", "top_above_the_reactants_eV": {"r²SCAN+rVV10": 0.18, "optB88-vdW": 0.47, "RPBE": 0.88}, "top_above_the_free_molecule_eV": {"r²SCAN+rVV10": -4.88, "optB88-vdW": -3.81, "RPBE": -1.03, "signs": "agree"}, "reaction_energy_eV": {"rev-vdW-DF2": -0.85, "r²SCAN+rVV10": -0.95, "optB88-vdW": -0.7, "RPBE": -0.21, "range": "0.74 eV, 109% of their mean size (0.25 eV without RPBE)", "signs": "agree"}, "rates": {"about": "By transition-state theory, at kT/h over the highest in free energy of the top and the two sides, with no tunnelling, diffusion or count of equivalent paths. Where two fragments meet, a constant is per site, and is to be multiplied by both coverages. The adsorbate's atoms vibrate harmonically on a rigid slab, with imaginary modes and those under 50 cm⁻¹ raised to that, which understates the entropy of what is loosely bound.", "°C": [200, 300, 400], "forward": {"rev-vdW-DF2_zero_point_change_to_the_top_eV": -0.14, "rev-vdW-DF2_prefactor_over_the_top_at_300_°C_per_s": "1.1e+12", "log10_rate_constant_per_s": {"rev-vdW-DF2": [11.1, 11.3, 11.4], "r²SCAN+rVV10": [11.6, 11.7, 11.8], "optB88-vdW": [8.5, 9.2, 9.6], "RPBE": [4.2, 5.6, 6.6], "range": [7.4, 6.1, 5.2], "range_without_RPBE": [3.1, 2.5, 2.2]}}, "backward": {"rev-vdW-DF2_zero_point_change_to_the_top_eV": 0.07, "rev-vdW-DF2_prefactor_over_the_top_at_300_°C_per_s": "1.8e+12", "log10_rate_constant_per_s": {"rev-vdW-DF2": [0.0, 2.1, 3.5], "r²SCAN+rVV10": [-0.5, 1.7, 3.2], "optB88-vdW": [-0.9, 1.3, 2.9], "RPBE": [0.0, 2.1, 3.6], "range": [0.9, 0.8, 0.7], "range_without_RPBE": [0.9, 0.8, 0.6]}}, "from_the_gas": {"about": "Of an ideal gas that is trapped at every collision, and then either leaves or takes this step, on 15 sites a nm².", "collisions_per_site_and_s_at_10_Pa": [5000.0, 4500.0, 4200.0], "log10_chance_per_collision": {"rev-vdW-DF2": [0.0, 0.0, 0.0], "r²SCAN+rVV10": [0.0, 0.0, 0.0], "optB88-vdW": [0.0, 0.0, 0.0], "RPBE": [0.0, 0.0, 0.0], "range": [0.0, 0.0, 0.0], "range_without_RPBE": [0.0, 0.0, 0.0]}}}, "in_rev-vdW-DF2": {"apart": {"Ru(chd)(CO)3*": "Ru to 3 Ru; C to 1 Ru (×2); C to 2 Ru (×2); O to 1 Ru (×2)", "Ru(cyclo[CH2CHCHCHCHCH])(CO)3*": "Ru to 5 Ru; C to 1 Ru (×5); C to 2 Ru (×2); O to 1 Ru (×2)", "H*": "H to 2 Ru"}, "along_the_path": {"before": {"eV_against_the_top_on_the_structures_mesh": 0.0, "parting_C8–H9_Å": 1.28, "bonded": "Ru to 5 Ru; C to 1 Ru (×3); H to 1 Ru; C to 2 Ru; O to 2 Ru; C to 3 Ru; O to 1 Ru"}, "top": {"eV_against_the_top_on_the_structures_mesh": 0.0, "parting_C8–H9_Å": 1.39, "bonded": "Ru to 5 Ru; C to 1 Ru (×3); H to 1 Ru; C to 2 Ru; O to 2 Ru; C to 3 Ru; O to 1 Ru"}, "after": {"eV_against_the_top_on_the_structures_mesh": -0.24, "parting_C8–H9_Å": 2.09, "bonded": "Ru to 5 Ru; C to 1 Ru (×3); H to 3 Ru; C to 2 Ru (×2); O to 2 Ru; O to 1 Ru"}}, "at_the_top": {"bonds_to_the_slab_Å": {"Ru1–Ru(s)": [2.7, 2.75, 2.8, 2.85, 3.04], "C6–Ru(s)": [2.19], "C8–Ru(s)": [2.3], "H9–Ru(s)": [1.74], "C14–Ru(s)": [2.2], "C16–Ru(s)": [2.01, 2.06], "O17–Ru(s)": [2.24, 2.35], "C20–Ru(s)": [2.1, 2.29, 2.52], "O21–Ru(s)": [2.21]}, "own_bonds_Å": {"Ru1–C2": 2.23, "Ru1–C4": 2.21, "C2–C4": 1.42, "C4–C6": 1.47, "C6–C8": 1.46, "C8–H9": 1.39, "C8–C11": 1.52, "C2–C14": 1.48, "C11–C14": 1.52, "Ru1–C16": 2.21, "C16–O17": 1.29, "Ru1–C18": 1.88, "C18–O19": 1.16, "Ru1–C20": 2.01, "C20–O21": 1.24}, "bader_charge_e": -1.39, "bader_charges_e": {"Ru1": 0.55, "C2": -0.09, "C4": -0.09, "C6": -0.11, "C8": -0.08, "C11": 0.06, "C14": -0.13, "C16": 0.31, "O17": -1.07, "C18": 0.88, "O19": -1.13, "C20": 0.46, "O21": -1.09}, "work_function_eV": {"clean": 4.87, "with_it": 4.52}, "d_band_centre_of_the_bonded_atoms_when_clean_eV": -1.45, "largest_move_of_a_slab_atom_Å": 0.16, "wavenumbers_cm-1": "439i 53 76 87 106 119 136 148 164 172 180 245 263 281 287 333 345 359 373 407 420 439 457 475 481 500 519 526 533 610 635 793 809 827 850 867 911 942 964 991 1049 1095 1116 1129 1164 1223 1225 1287 1316 1341 1359 1410 1425 1455 1637 1922 2856 2949 2968 2987 2999 3056 3074", "structure_Å": "Ru1 0.00 0.00 0.95; C2 1.40 0.28 2.67; H3 1.26 -0.56 3.36; C4 0.44 1.33 2.66; H5 -0.41 1.31 3.34; C6 0.83 2.64 2.12; H7 0.12 3.46 2.30; C8 2.25 2.98 2.05; H9 2.71 3.27 0.77; H10 2.49 4.01 2.37; C11 3.24 1.92 2.49; H12 3.34 2.00 3.60; H13 4.24 2.12 2.06; C14 2.75 0.52 2.13; H15 3.47 -0.25 2.43; C16 1.46 -1.52 0.30; O17 1.89 -2.65 0.75; C18 -0.94 -1.20 2.05; O19 -1.45 -1.89 2.84; C20 -1.53 1.24 0.54; O21 -2.37 1.86 1.21; Ru(s) -0.75 1.41 -1.40; Ru(s) 0.58 -0.99 -1.49; Ru(s) -2.09 -0.89 -0.69; Ru(s) 1.32 2.57 -0.01; Ru(s) 2.56 0.13 -0.03; Ru(s) 1.83 -3.39 -1.48; Ru(s) 3.92 -2.26 -0.13; Ru(s) -3.41 1.57 -0.73"}}, "notes": ["Whatever has over nine atoms other than H is in a wider cell than the rest. Each energy is taken against its own cell's clean slab."], "doubts": ["Some of these results are doubtful; see the notes after them."], "notes_on_the_results": {"doubts": ["Ru(cyclo[CH2CHCHCHCHCH])(CO)3* has a ring that lies on the slab, and holds its Ru by only one carbon, so it's well on the way to splitting.", "On PET-MAD the molecule broke as it landed in 11 of 64 tries, so it probably also has a faster way to split than this one."]}, "run_times": ["a search for a fragment's poses with the learned potential PET-MAD (121 atoms): 11,473 s on 16 vCPUs (AMD EPYC 9755).", "a search for a step's saddles with the learned potential PET-MAD, 3 runs (121 atoms): 2,976 to 4,909 s each on 16 vCPUs (AMD EPYC 9755, Intel Xeon, Intel Xeon 6975P-C).", "rev-vdW-DF2 search for a saddle and its ends in our DFT code, with the learned potential PET-MAD choosing the steps, 3 runs (121 atoms): 2,258 to 8,684 s each on 16 vCPUs (AMD EPYC, Intel Xeon 6975P-C, Intel Xeon Platinum 8488C).", "rev-vdW-DF2 relaxation of a slab in our DFT code (100 atoms): 60 s on 16 vCPUs (AMD EPYC).", "rev-vdW-DF2 single point on a slab in our DFT code, with a search for lower electronic states, 3 runs (100 to 121 atoms): 44 to 722 s each on 16 vCPUs (AMD EPYC).", "r²SCAN+rVV10 single point on a slab in our DFT code, with a search for lower electronic states, 2 runs (100 to 121 atoms): 226 to 435 s each on 16 vCPUs (AMD EPYC, Intel Xeon).", "optB88-vdW single point on a slab in our DFT code, with a search for lower electronic states, 2 runs (100 to 121 atoms): 54 to 96 s each on 16 vCPUs (AMD EPYC).", "RPBE single point on a slab in our DFT code, with a search for lower electronic states, 2 runs (100 to 121 atoms): 59 s each on 16 vCPUs (AMD EPYC, Intel Xeon).", "searches for saddles and their ends with a learned potential, and not DFT (121 atoms): 14 s on one shared H100.", "rev-vdW-DF2 force constants of an adsorbate by finite differences in our DFT code, 4 runs (121 atoms): 1,089 to 1,696 s each on 16 vCPUs (AMD EPYC)."]}